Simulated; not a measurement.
{"formula": "Mo2AsP3", "space_group": "Cm", "property": "band gap", "method": {"name": "HSE06, without phonons or spin–orbit coupling", "program": "dft", "known_error": "In our tests HSE06 closed several narrow gaps, of up to 0.3 eV, and an optical one of 0.75 eV. A zero can also be false where the real crystal has a lower symmetry."}, "structure": {"cell": {"a": 11.361, "b": 3.182, "c": 5.079, "beta": 90.8}, "sites": [["Mo", "2a", 0, 0, 0], ["Mo", "2a", 0.1818, 0, 0.5093], ["As", "2a", 0.388, 0, 0.3082], ["P", "2a", 0.5253, 0, 0.6345], ["P", "2a", 0.6588, 0, 0.1267], ["P", "2a", 0.789, 0, 0.8123]], "relaxed_in": "r²SCAN", "starting_structure": "a calculated one from the Materials Project"}, "values": {"band_gap_eV": 0.0}, "ground_state": {"method": "r²SCAN", "program": "dft", "energy_above_hull_meV_per_atom": 31, "band_gap_eV": 0.0, "magnetic_order": "none"}, "notes_on_the_results": {"notes": ["The valence and conduction bands overlap, by at least 0.57 eV."]}, "run_times": {"this_property": ["HSE06 single point with band energies (6 atoms, 162 k-points, bands at 7 k-points): 21 s on 16 vCPUs (AMD EPYC)."]}}